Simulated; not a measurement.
{"formula": "Li(O2)4", "space_group": "R-3m", "property": "magnetic moments under pressure", "method": {"name": "r²SCAN, from cells of slightly less and more volume with the shape and atoms relaxed, at 0 K", "program": "dft", "known_error": "In our tests of r²SCAN on three strongly magnetic metals, the net moment's fall with pressure was within 12% of the measured one in two of them, but three times too small in YFe₂, and in 29 crystals whose d ln m/d ln V was 1 or more, another meta-GGA found no magnetic order in half, and typically differed by a factor of two in the rest."}, "notes": ["The remaining notes are on the crystal's structure and ground state.", "r²SCAN can give a metal moments that are too large, or that the real one lacks, and can choose the wrong order."], "caution": "The crystal's structure or ground state is in some doubt; see the notes after the results.", "values": {"log_moment_slope_with_log_volume": 0.18, "hydrostatic_bulk_modulus_GPa": 19.0}, "structure": {"cell": {"a": 5.764, "c": 11.387}, "sites": [["Li", "3a", 0, 0, 0], ["O", "6c", 0, 0, 0.4472], ["O", "18h", 0.1661, 0.8339, 0.7789]], "relaxed_in": "r²SCAN", "starting_structure": "a calculated one from the Alexandria database"}, "ground_state": {"method": "r²SCAN", "program": "dft", "energy_above_hull_meV_per_atom": 56, "magnetic_order": "ferrimagnetic", "kind_of_order_is_decided_in_this_method": false}, "notes_on_the_results": {"notes": ["With 2% less and more volume (steps of 0.02 in ln V), and the shape and atoms relaxed, in the same magnetic order, the pressure changes by +0.41 and −0.35 GPa, which is a bulk modulus of 19.0 GPa. Each 1% of volume changes a by 0.39% and c by 0.22%.", "The integral of the spin density's size, which is 0.77 μB per atom, changes by −0.37% when squeezed and by +0.34% when stretched, so d ln m/d ln V is 0.18. The net moment doesn't change.", "The remaining notes are on the crystal's structure and ground state.", "The crystal's relaxation began in space group P1 with 9 atoms in the primitive cell, and ended within 0.03 Å of the higher symmetry of space group R-3m.", "The magnetic order is undecided, since the lowest states are too close to rank with confidence.", "The crystal's O₂ or O₃ groups have unpaired electrons, which r²SCAN spreads into a band. The superoxides of K, Rb and Cs are really insulators (Kováčik et al., 2012, arXiv:1206.1423), and this crystal may well be one too."]}, "run_times": {"this_property": ["r²SCAN relaxation in a fixed cell, 11 runs (9 atoms, 392 k-points, spin-polarised): from 18 s (1 step) to 43 s (4 steps) on 16 vCPUs, summing to 5.7 min."]}}